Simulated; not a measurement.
{"material": "amorphous Al₀.₅Ta₀.₅O₁.₄₅N₀.₃₆ on 4H-SiC", "family": "amorphous insulators on GaN and silicon carbide", "design": {"channel": "4H-SiC", "host": "Ta", "guest": "Al", "share": 0.5, "nitrogen": 0.2}, "what": "one cell of amorphous Al₀.₅Ta₀.₅O₁.₄₅N₀.₃₆", "formula": "Al19Ta19N14O55", "method": "Quenched from the melt with the learned potential PET-MAD, which also gave the vibrations, and relaxed with its cell in r²SCAN (our DFT code). The gap with vibrations is from one snapshot, so its difference from the gap at rest is noisy. A gap is at Γ. It passes over one filled level for every 20 anions, and up to as many empty ones that are spread over fewer than ten atoms. The optical permittivity is from r²SCAN in VASP.", "check_against_measurements": {"summary": "Barriers for holes were compared with 18 photoemission values from three groups, mostly of simple oxides on GaN. A change of insulator within one group's values was 0.63 eV off, against 1.03 eV for predicting no change, but among the metal oxides alone it was hardly better than predicting no change. Barriers for electrons failed the same check (1.6 eV off, no better than no change), and oxynitrides, the interface's own dipole and the other properties are unchecked.", "properties": {"barrier for holes": {"bar": "missed, with an error in a change of 0.63 eV, where 0.5 was allowed and predicting no change gives 1.03", "least_change_taken_as_resolved": "0.65 eV"}}, "failed": {"barrier for electrons": "an error in a change of 1.63 eV, against a bar of 0.50 and 1.60 for predicting no change"}}, "known_limit": "Against 12 measured cases on GaN and SiC, ten of this method's conduction edges were within about 0.8 eV, as often high as low. MgO's was about 3 eV too low, and that of an oxide of Al and Ti 1.5 eV too high. So a change in the barrier for electrons between insulators was no better than predicting none.", "caveats": ["By our own rule, a cell is partly crystallised if its cations' strongest Bragg peak is over half a perfect crystal's. Glassy ones have 0.15 to 0.4 of it, and some lie between.", "The hybrid's gaps of these glasses can miss those of real films by about 2 eV either way. Silica's is 9.9 eV against a measured 8.9 (Afanas'ev and Stesmans, 2000), and MgO's barriers on GaN are 2.3 eV for holes and 0.1 for electrons, against a measured 1.2 and 2.8 (Supardan and colleagues, 2019)."], "quench_ps": 14.7, "partly_crystallised": false, "density_g_cm3": 6.047, "optical_permittivity_zz": 4.134, "gap_ev": {"r2scan": 3.458, "hse06": 4.364, "dielectric_dependent_pbe0": 5.054, "dielectric_dependent_pbe0_with_vibrations": 5.045}, "cations": {"Al": {"anions_around": 4.526, "median_bond_angstrom": 1.84}, "Ta": {"anions_around": 5.789, "median_bond_angstrom": 2.004}}, "largest_force_left_ev_angstrom": 0.044, "structure_from_learned_potential": {"lattice_angstrom": [[11.135, 0.0, 0.0], [0.0, 11.135, 0.0], [0.0, 0.0, 11.135]], "sites_fractional": [["Ta", 0.5842, 0.9021, 0.0181], ["Al", 0.9294, 0.8769, 0.0026], ["Ta", 0.1372, 0.2419, 0.5032], ["O", 0.3034, 0.5971, 0.5913], ["Al", 0.4572, 0.6078, 0.6306], ["O", 0.4289, 0.0585, 0.6505], ["Al", 0.7749, 0.4978, 0.5077], ["Ta", 0.7569, 0.5513, 0.2403], ["O", 0.3614, 0.3097, 0.7704], ["N", 0.3352, 0.7064, 0.3236], ["O", 0.9839, 0.2523, 0.5865], ["Ta", 0.9682, 0.6334, 0.1079], ["O", 0.3216, 0.6623, 0.9263], ["O", 0.2673, 0.0735, 0.9893], ["O", 0.9566, 0.7809, 0.6465], ["O", 0.7901, 0.165, 0.7605], ["O", 0.1485, 0.3962, 0.651], ["N", 0.4432, 0.4813, 0.9775], ["Al", 0.4795, 0.9833, 0.3138], ["Ta", 0.9868, 0.3225, 0.9614], ["Al", 0.149, 0.5652, 0.6468], ["Al", 0.1769, 0.032, 0.8677], ["O", 0.5747, 0.2332, 0.7585], ["O", 0.7813, 0.6284, 0.8138], ["Ta", 0.6612, 0.7799, 0.506], ["N", 0.5219, 0.2943, 0.2349], ["O", 0.9827, 0.9833, 0.3729], ["Al", 0.9303, 0.6771, 0.7625], ["Ta", 0.1683, 0.7644, 0.9092], ["O", 0.2643, 0.8416, 0.0499], ["O", 0.9299, 0.4688, 0.4993], ["Ta", 0.6425, 0.2385, 0.3563], ["N", 0.9838, 0.7974, 0.1446], ["N", 0.5333, 0.2585, 0.9939], ["O", 0.6779, 0.3946, 0.885], ["O", 0.3126, 0.1887, 0.174], ["Ta", 0.6902, 0.218, 0.9093], ["O", 0.1522, 0.0782, 0.5311], ["Ta", 0.1904, 0.2983, 0.2177], ["Ta", 0.9632, 0.9076, 0.537], ["O", 0.3048, 0.265, 0.5325], ["O", 0.7508, 0.1715, 0.245], ["O", 0.0745, 0.2648, 0.104], ["N", 0.937, 0.5578, 0.2639], ["Ta", 0.7081, 0.2509, 0.6244], ["Ta", 0.4203, 0.8923, 0.712], ["O", 0.7191, 0.4124, 0.1354], ["O", 0.1338, 0.8537, 0.4589], ["N", 0.5288, 0.5152, 0.7496], ["O", 0.1793, 0.3974, 0.9132], ["Al", 0.8015, 0.1199, 0.1095], ["O", 0.1366, 0.6306, 0.0278], ["O", 0.5333, 0.7908, 0.1513], ["O", 0.5475, 0.5519, 0.214], ["O", 0.7637, 0.8545, 0.9769], ["O", 0.0695, 0.924, 0.9223], ["O", 0.9968, 0.548, 0.7081], ["N", 0.8389, 0.2374, 0.9993], ["O", 0.443, 0.7256, 0.7439], ["O", 0.9511, 0.3288, 0.7946], ["Al", 0.033, 0.5138, 0.3931], ["O", 0.6938, 0.6819, 0.336], ["O", 0.3469, 0.841, 0.5673], ["Al", 0.4654, 0.1768, 0.1234], ["Ta", 0.5041, 0.7017, 0.2933], ["Al", 0.9643, 0.1643, 0.7251], ["N", 0.771, 0.4088, 0.6489], ["O", 0.1391, 0.9869, 0.2119], ["O", 0.5885, 0.8632, 0.6308], ["O", 0.8039, 0.8724, 0.486], ["O", 0.2668, 0.9074, 0.8041], ["O", 0.716, 0.4288, 0.3766], ["Al", 0.4711, 0.6286, 0.8759], ["Ta", 0.2565, 0.7298, 0.4702], ["Al", 0.9536, 0.4061, 0.6503], ["Ta", 0.2688, 0.5072, 0.0113], ["O", 0.7383, 0.6397, 0.5684], ["N", 0.5594, 0.2844, 0.5319], ["O", 0.1223, 0.3809, 0.3729], ["O", 0.5531, 0.8569, 0.3772], ["N", 0.1127, 0.1684, 0.8059], ["N", 0.262, 0.4453, 0.1673], ["O", 0.9687, 0.733, 0.9105], ["O", 0.6802, 0.0635, 0.0114], ["O", 0.7691, 0.1923, 0.484], ["Al", 0.99, 0.9389, 0.2228], ["Al", 0.4963, 0.3751, 0.8514], ["Al", 0.1668, 0.0076, 0.379], ["Ta", 0.4354, 0.2234, 0.63], ["N", 0.7921, 0.6327, 0.0899], ["O", 0.5832, 0.7191, 0.9445], ["O", 0.5171, 0.6567, 0.4903], ["O", 0.9082, 0.0093, 0.1059], ["N", 0.4781, 0.0094, 0.139], ["O", 0.1176, 0.6142, 0.4851], ["Al", 0.1989, 0.3095, 0.7811], ["Al", 0.7383, 0.6974, 0.9511], ["O", 0.1581, 0.6879, 0.7619], ["O", 0.5541, 0.1, 0.3815], ["Al", 0.6947, 0.5025, 0.764], ["O", 0.9601, 0.4744, 0.0053], ["Ta", 0.5554, 0.4068, 0.1116], ["Ta", 0.2895, 0.9834, 0.1273], ["O", 0.3227, 0.9814, 0.3247], ["O", 0.9463, 0.0235, 0.6503], ["O", 0.5024, 0.933, 0.8797], ["O", 0.1489, 0.1728, 0.3425]]}, "structure_after_r2scan": {"lattice_angstrom": [[11.104, 0.028, 0.182], [0.028, 11.274, -0.058], [0.182, -0.058, 11.031]], "sites_fractional": [["Ta", 0.5844, 0.9029, 0.0159], ["Al", 0.929, 0.8755, 0.0038], ["Ta", 0.1399, 0.2398, 0.5034], ["O", 0.3062, 0.5953, 0.592], ["Al", 0.4598, 0.6073, 0.6298], ["O", 0.4312, 0.0568, 0.6567], ["Al", 0.7783, 0.4983, 0.5099], ["Ta", 0.7554, 0.5502, 0.2418], ["O", 0.3634, 0.3099, 0.7702], ["N", 0.3346, 0.7081, 0.3239], ["O", 0.9826, 0.2508, 0.5864], ["Ta", 0.9685, 0.6373, 0.1111], ["O", 0.3197, 0.6605, 0.9221], ["O", 0.2677, 0.0715, 0.9853], ["O", 0.9558, 0.7792, 0.6494], ["O", 0.7936, 0.1692, 0.7567], ["O", 0.1504, 0.3922, 0.6482], ["N", 0.4427, 0.4847, 0.9797], ["Al", 0.4769, 0.9829, 0.3136], ["Ta", 0.9852, 0.3244, 0.9645], ["Al", 0.1519, 0.5604, 0.646], ["Al", 0.1761, 0.0302, 0.8659], ["O", 0.5783, 0.2319, 0.7572], ["O", 0.7836, 0.6257, 0.8164], ["Ta", 0.6658, 0.7799, 0.5013], ["N", 0.5179, 0.2988, 0.2368], ["O", 0.9851, 0.9823, 0.3772], ["Al", 0.9339, 0.6748, 0.7647], ["Ta", 0.1692, 0.7654, 0.9062], ["O", 0.2656, 0.8419, 0.0474], ["O", 0.9329, 0.4666, 0.5], ["Ta", 0.6339, 0.2375, 0.3568], ["N", 0.9816, 0.7994, 0.1466], ["N", 0.5293, 0.2596, 0.995], ["O", 0.6732, 0.3956, 0.8885], ["O", 0.3112, 0.1898, 0.1723], ["Ta", 0.6871, 0.2185, 0.9087], ["O", 0.1516, 0.0774, 0.5297], ["Ta", 0.1858, 0.2961, 0.2157], ["Ta", 0.9658, 0.9062, 0.5428], ["O", 0.309, 0.2552, 0.5332], ["O", 0.74, 0.1686, 0.2395], ["O", 0.0692, 0.2616, 0.1044], ["N", 0.936, 0.5588, 0.2664], ["Ta", 0.7143, 0.2527, 0.6211], ["Ta", 0.4248, 0.8899, 0.7096], ["O", 0.717, 0.4151, 0.1348], ["O", 0.1334, 0.8516, 0.4626], ["N", 0.5297, 0.5148, 0.7489], ["O", 0.1794, 0.3991, 0.9111], ["Al", 0.7996, 0.1184, 0.104], ["O", 0.136, 0.6321, 0.0274], ["O", 0.5311, 0.7958, 0.1519], ["O", 0.5483, 0.5558, 0.2152], ["O", 0.7639, 0.853, 0.9785], ["O", 0.0677, 0.9237, 0.9209], ["O", 0.9988, 0.5452, 0.709], ["N", 0.8366, 0.2369, 0.9962], ["O", 0.4477, 0.7253, 0.7431], ["O", 0.9557, 0.3288, 0.7959], ["Al", 0.0363, 0.5126, 0.3916], ["O", 0.694, 0.6878, 0.3325], ["O", 0.3464, 0.8397, 0.5688], ["Al", 0.4655, 0.1794, 0.1267], ["Ta", 0.5044, 0.7061, 0.2947], ["Al", 0.9669, 0.165, 0.7266], ["N", 0.7729, 0.4094, 0.6506], ["O", 0.137, 0.9874, 0.2087], ["O", 0.5901, 0.865, 0.6288], ["O", 0.8078, 0.8719, 0.4877], ["O", 0.2663, 0.9026, 0.8044], ["O", 0.7157, 0.4353, 0.3789], ["Al", 0.4723, 0.6295, 0.8759], ["Ta", 0.256, 0.7286, 0.4742], ["Al", 0.9555, 0.4051, 0.6513], ["Ta", 0.2656, 0.5081, 0.0106], ["O", 0.7395, 0.6414, 0.5646], ["N", 0.5636, 0.287, 0.5348], ["O", 0.124, 0.3782, 0.3747], ["O", 0.5532, 0.8605, 0.3776], ["N", 0.1166, 0.1671, 0.8028], ["N", 0.2525, 0.4445, 0.1659], ["O", 0.9703, 0.7326, 0.9127], ["O", 0.6812, 0.0637, 0.0037], ["O", 0.7714, 0.1985, 0.4734], ["Al", 0.9871, 0.9408, 0.224], ["Al", 0.4961, 0.3764, 0.8528], ["Al", 0.1631, 0.0075, 0.377], ["Ta", 0.4374, 0.2196, 0.632], ["N", 0.7943, 0.6333, 0.0918], ["O", 0.5833, 0.7191, 0.9452], ["O", 0.5182, 0.6604, 0.4883], ["O", 0.9052, 0.0075, 0.1067], ["N", 0.4796, 0.0131, 0.1386], ["O", 0.1205, 0.6101, 0.4854], ["Al", 0.1994, 0.3082, 0.7801], ["Al", 0.7382, 0.6969, 0.9549], ["O", 0.1569, 0.6863, 0.759], ["O", 0.5425, 0.1035, 0.3833], ["Al", 0.6946, 0.5022, 0.7683], ["O", 0.9596, 0.4749, 0.0081], ["Ta", 0.5528, 0.4106, 0.1124], ["Ta", 0.2898, 0.9835, 0.1233], ["O", 0.3194, 0.9807, 0.3221], ["O", 0.9492, 0.0213, 0.6589], ["O", 0.5025, 0.9304, 0.8789], ["O", 0.1444, 0.172, 0.3412]]}, "run_times": ["r²SCAN and HSE06 on the channel's crystal in our DFT code (8 atoms): 8 s on 16 vCPUs (Intel Xeon).", "melt, quench and vibrations of the glass with PET-MAD, 6 runs (107 atoms): 2,196 to 2,547 s each on 4 vCPUs (AMD EPYC).", "r²SCAN relaxation of the glass in our DFT code, 6 runs (107 atoms): 166 to 390 s each on 16 vCPUs (AMD EPYC, Intel Xeon).", "levels of the glass in our DFT code, once with HSE06 and twice with dielectric-dependent PBE0, 6 runs (107 atoms): 155 to 775 s each on 16 vCPUs (AMD EPYC, Intel Xeon).", "melt and quench of the insulator on the channel with PET-MAD, 10 runs (286 atoms): 1,105 to 1,803 s each on 16 vCPUs (AMD EPYC).", "r²SCAN relaxation of the stack in our DFT code, 10 runs (382 atoms): 246 to 665 s each on 16 vCPUs (Intel Xeon)."]}